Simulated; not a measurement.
{"formula": "Sr2PtZn4Ge3", "space_group": "P-4m2", "property": "Bader charges", "method": {"name": "r²SCAN, with Bader's analysis of the density", "program": "our DFT code", "known_error": "In our tests on over 100 crystals, our DFT code's and VASP's mean charges of an element differed by 0.01 e in the median, and by about 0.3 e at most, in perchlorates, where our DFT code's match a calculation with all the electrons."}, "notes": ["Sites are numbered by element in the order of the structure's list, and are given only where an element's atoms differ by 0.05 e or more.", "A Bader charge is not an oxidation state: in a salt it's usually smaller, and in an alloy it also counts how the atoms share the space.", "Our own script averages the atoms' charges, and gives any maximum of the density on a bond between two like atoms of a non-metal or metalloid to those atoms.", "Electrons between the atoms, as in an electride, count as an atom's unless the density has a maximum there.", "The values leave out spin–orbit coupling."], "structure": {"cell": {"a": 4.341, "c": 10.555}, "sites": [["Sr", "2g", 0, 0.5, 0.2442], ["Pt", "1a", 0, 0, 0], ["Zn", "1c", 0.5, 0.5, 0.5], ["Zn", "1d", 0, 0, 0.5], ["Zn", "2g", 0, 0.5, 0.8727], ["Ge", "1b", 0.5, 0.5, 0], ["Ge", "2g", 0, 0.5, 0.6354]], "relaxed_in": "r²SCAN", "starting_structure": "a calculated one from the Alexandria database"}, "values": {"mean_charges_e": {"Sr": 1.4, "Pt": -1.07, "Zn": 0.15, "Ge": -0.78}, "charges_of_unlike_sites_e": {"Ge1": -0.42, "Ge2": -0.96}, "mean_basin_volumes_Å3": {"Sr": 18.6, "Pt": 25.1, "Zn": 16.0, "Ge": 24.2}}, "ground_state": {"method": "r²SCAN", "program": "our DFT code", "energy_above_hull_meV_per_atom": 61, "magnetic_order": "none"}, "run_times": {"this_property": ["Our DFT code, r²SCAN single point with Bader charges (10 atoms, 432 k-points): 33 s on 4 vCPUs (AMD EPYC)."]}}